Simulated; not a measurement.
{"formula": "CaMgP2O7", "space_group": "P-1", "property": "refractive index and optical absorption", "method": {"name": "r²SCAN by independent particles, moved to HSE06's gap, without excitons, local fields, phonons or spin–orbit coupling", "program": "dft", "known_error": "In our tests on 54 crystals with direct gaps over 1.2 eV, it missed the refractive index measured below the gap by 3% on average, while Abbe numbers were about a quarter too high, and absorption near the edge was often only half the measured."}, "notes": ["The onsets share the error of HSE06's gap. In our tests on 19 crystals other than halides to which it gave over 6 eV, HSE06 missed the measured gap, mostly an edge of absorption, by 0.65 eV on average, and was usually too narrow.", "The remaining notes are on the crystal's structure and ground state.", "The gap in r²SCAN is typically 20 to 30% too narrow, by our tests."], "structure": {"cell": {"a": 6.437, "b": 6.531, "c": 6.622, "alpha": 66.14, "beta": 87.03, "gamma": 82.52}, "sites": [["Ca", "2i", 0.14, 0.2313, 0.3203], ["Mg", "2i", 0.3512, 0.4017, 0.7251], ["P", "2i", 0.142, 0.7307, 0.2493], ["P", "2i", 0.3709, 0.8615, 0.8276], ["O", "2i", 0.029, 0.3949, 0.7828], ["O", "2i", 0.066, 0.8838, 0.3631], ["O", "2i", 0.2195, 0.8947, 0.0169], ["O", "2i", 0.2716, 0.7066, 0.7534], ["O", "2i", 0.3283, 0.5542, 0.3646], ["O", "2i", 0.3743, 0.1023, 0.6575], ["O", "2i", 0.4158, 0.244, 0.063]], "relaxed_in": "r²SCAN", "starting_structure": "a guess, made by putting other elements into another crystal's structure, and relaxing or resizing it with learned potentials"}, "values": {"refractive_index_at_long_wavelengths": 1.63, "electronic_permittivity": 2.65, "refractive_index_at_589_nm": 1.64, "refractive_index_at_589_nm_by_polarisation": {"at 24° from c": 1.63, "at 23° from a": 1.64, "at 11° from b": 1.65}, "birefringence_at_long_wavelengths": 0.021, "birefringence_at_589_nm": 0.022, "abbe_number": 82, "onset_of_direct_absorption_at_1_per_μm_eV": 8.05, "onset_above_band_gap_eV": 0.84, "onset_of_direct_absorption_at_10_per_μm_eV": 8.98, "direct_absorption_at_589_nm_per_μm": 0, "efficiency_of_an_ideal_solar_cell_0.5_μm_thick_by_direct_absorption_percent": 0.0}, "ground_state": {"method": "r²SCAN", "program": "dft", "energy_above_hull_meV_per_atom": 0, "magnetic_order": "none"}, "notes_on_the_results": {"notes": ["Every transition is moved up by 1.12 eV, which makes the least direct gap 7.22 eV, as in HSE06. That is also its band gap.", "The transition across r²SCAN's least direct gap, at Γ, is forbidden or nearly so: its Kane energy 2|p|²/m is under 0.01 eV. The first transition at that point whose mean Kane energy is 1 eV or more lies 1.34 eV higher.", "Direct absorption that is under 1 per μm, but can still matter in a thick piece, begins at the least direct gap of 7.22 eV.", "Some polarisation reaches 1 per μm at 7.88 eV, and at 8.49 eV all of them do, a spread of 0.61 eV. The first polarisation lies at 27° from a and the last at 16° from c, 85° apart.", "Up to 14 eV, the mean ε₂, smoothed, has a peak of 3.7 at 11.8 eV."]}, "run_times": {"this_property": ["HSE06 single point with band energies (22 atoms, 3×3×3 k-mesh, bands at 7 k-points): 25 s on 16 vCPUs (AMD EPYC).", "r²SCAN single point with independent-particle optics, 2 runs (22 atoms, 80 k-points): 14 s (1 k-point for the optics, 52 empty bands) and 3.5 min (72 empty bands) on 16 vCPUs (AMD EPYC).", "Together these used 67 vCPU-minutes."]}}